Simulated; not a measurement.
{"formula": "Rb2MnF4", "space_group": "I4/mmm", "property": "magnetic ordering temperature, exchange couplings and magnons", "method": {"name": "r²SCAN+U (U = 1.7 eV on Mn) fit to collinear orders' energies, with a classical Monte Carlo", "program": "The DFT code and UppASD 6.0.2", "known_error": "On oxides and fluorides with a U it was mostly too low, and came within a quarter of the measured ordering temperature for 7 of 9 in our first test but only 1 of 11 in a second, where it gave 0.1 to 2 times the measured one, and it was far too high for a ferromagnetic iodide."}, "notes": ["The couplings are from the energies of collinear orders, with the relaxed crystal held. 14 runs were made, in cells of up to 28 atoms. The k-meshes have 18 to 36 points.", "The Curie–Weiss temperature is much rougher than an ordering temperature, and can have the wrong sign where couplings compete.", "A coupling's neighbours are the number of such pairs that an atom of its first site has, on average.", "With the same couplings, quantum spins S would have mean-field and Curie–Weiss temperatures (S + 1)/S times as large as these classical ones.", "With a U the couplings and magnons may still be too strong. Classical spins order too low, which can hide that in the temperature.", "The remaining notes are on the crystal's structure and ground state.", "In our tests on five chlorides and bromides, the gap in r²SCAN with a U was up to 1.5 eV too narrow. We have tested no fluoride, whose gap may be several eV too narrow.", "r²SCAN+U can choose the wrong magnetic order, or give one to a crystal that really has none."], "caution": "Some of these results are doubtful; see the notes after them.", "structure": {"cell": {"a": 4.235, "c": 13.855}, "sites": [["Rb", "4e", 0, 0, 0.3534], ["Mn", "2a", 0, 0, 0], ["F", "4c", 0, 0.5, 0], ["F", "4e", 0, 0, 0.1526]], "relaxed_in": "r²SCAN+U (U = 1.7 eV on Mn)", "starting_structure": "a calculated one from the Materials Project"}, "values": {"neel_temperature_K": 33, "mean_field_temperature_K": 81, "curie_weiss_temperature_K": -84, "model_keeps_the_order": true, "magnon_bandwidth_meV": 8.3, "fastest_magnon_speed_km_per_s": 3.8, "mean_spins_with_what_they_induce_μB": {"Mn": 5.0}, "chief_couplings": [{"pair": "Mn–Mn", "distance_Å": 4.24, "neighbours": 4, "spins": "opposed", "J_meV": -5.31}, {"pair": "Mn–Mn", "distance_Å": 5.99, "neighbours": 4, "spins": "parallel", "J_meV": -0.09}, {"pair": "Mn–Mn", "distance_Å": 7.55, "neighbours": 8, "spins": "half opposed", "J_meV": 0.0}, {"pair": "Mn–Mn", "distance_Å": 8.47, "neighbours": 4, "spins": "parallel", "J_meV": -0.02}]}, "measured": ["Measured: Néel temperature 38.4 K (neutron diffraction).", "Measured: Néel temperature 38 K."], "ground_state": {"method": "r²SCAN+U", "program": "dft", "energy_above_hull_meV_per_atom": 0, "magnetic_order": "antiferromagnetic"}, "notes_on_the_results": {"notes": ["They are fitted to E = −Σ J e·e over pairs of unit vectors, so a positive J favours parallel spins. There are 4 couplings, out to 8.5 Å, which take in those of longer bonds. The fit misses the energies by 0.00 meV per spin, where those energies span 21 meV per spin.", "All of one atom's couplings add up to: Mn +20.8 meV. In such a sum each counts as positive where it favours this order. In the model, parallel spins lie 21 meV per spin above this order, with the structure held.", "In the model this order is stable against every small turn, so no spiral, canting or other order lies lower.", "In one direction its order has next to no stiffness, since its layers or chains are hardly coupled or since couplings cancel, and a lone layer or chain of such spins never quite orders. So the Monte Carlo's figure is only an estimate: the temperature at which the order spreads across the finite sample that was simulated, or across one of its layers. Whether and where the real crystal orders would depend on its anisotropy and on quantum fluctuations, which are left out.", "The magnons are from linear spin-wave theory without anisotropy. The long waves' speed in the slowest direction couldn't be settled."]}, "run_times": {"this_property": ["r²SCAN+U single point, 10 runs (spin-polarised): from 12 s (14 atoms, 36 k-points) to 54 s (28 atoms, 24 k-points) on 4 vCPUs (Intel Xeon), summing to 4.3 min.", "r²SCAN+U single point, 4 runs (28 atoms, spin-polarised): from 11 s (18 k-points) to 15 s (24 k-points) on 16 vCPUs (Intel Xeon), summing to 53 s.", "UppASD, classical Heisenberg Monte Carlo temperature scan with the model's ground state and spin waves (2 spins and 20 couplings per cell, supercells of some thousands of spins): 26 s on 16 vCPUs (AMD EPYC).", "Together these used 38 vCPU-minutes."]}}